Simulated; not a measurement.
{"title": "HF splitting its H–F bond, from starts over Zr and NH, on bare ZrN(100) (after 1 HF)", "sort": "an anion's further protonation", "process": "chemical etching, by neutral molecules or atoms in a vacuum, with no ions, light or solvent", "equation": "*NH + HF(g) → F (on 1 Zr) + *NH–H", "notation": "A star marks an atom that is bound to the rest of the solid, a dot a dangling bond, and (g) one molecule or atom in the gas. A cation is written with every halogen that touches it, shared ones included, and without its other anions, so that isn't its valence.", "surface": "bare ZrN(100). The surface had already been through *Zr + *N + HF(g) → *Zr–F + *N–H. Each earlier step gave the lowest such product that a search found, whatever its barrier.", "molecules": ["HF, hydrogen fluoride"], "series": [{"series": "A molecule parts over two of the surface's atoms (the etchant: HF; the proton's relay: none; the earlier steps: 1 × HF on one anion; the atoms to which its halves are drawn: a cation and NH)", "what_changes": "the surface and its site", "here": "bare ZrN(100); Zr and NH"}, {"series": "A molecule parts over two of the surface's atoms (the etchant: HX; the proton's relay: none; the surface: bare ZrN(100); the earlier steps: 1 × HX on one N; the atoms to which its halves are drawn: Zr and NH)", "what_changes": "the halogen X", "here": "F"}], "method": {"slab": "The slab was cut from the bulk crystal, with 4 atomic layers. The lowest 2 are held at the bulk's places. For this record DFT relaxed all but the 52 held atoms of the slab's 106 (Zr₅₂N₅₂HF), in a periodic cell of 11.67 by 11.67 Å at 90° (1.36 nm²) that is 25 Å high.", "dft": "Plane-wave PAW DFT, with a cutoff of 570 eV (around which the plane waves fade out), a 3×3 mesh of k-points centred on Γ, Gaussian smearing of 0.2 eV and a dipole correction. Each gas is one molecule in a box, at the same cutoff. Structures were converged on r²SCAN+rVV10's own forces, to 0.03 eV/Å unless a doubt says otherwise, by our optimiser, in which a learned potential only chooses the next point. Each energy is then a single point with a search for lower electronic states, magnetic ones included. The values in rev-vdW-DF2 and RPBE are such single points on r²SCAN+rVV10's structures, and not those methods' own minima or saddles. RPBE has no dispersion term, so can put a state that dispersion binds, as it does a large adsorbed molecule, far too high.", "search": "Paths were searched with the potential PET-MAD (PET-MAD-S 1.6, learned from r²SCAN without spin), with D3(BJ) added. From 5 choices of reacting atoms it relaxed 100 poses with the bonds half made, tried to climb from 6 of them to saddles, and drove the bonds from 26 other starts, and found 2 paths, repeats included. 4 of the lowest paths were then tried in DFT. The record gives one that runs downhill from the gas if there is one, and otherwise the lowest, preferring those without side reactions. Each saddle has a negative curvature in DFT, and was followed down on both sides. A lower path, or another reaction altogether, may exist. Any barrier between the gas and the path's start wasn't searched for in DFT. Beside those counts, a second search from 25 new starts, with another learned potential, offered DFT two further paths. The path that is given came from it.", "zero_point_terms": "They are harmonic, from the vibrations of 13 atoms at and around the reacting bonds, with all the others held.", "warnings": "The optimiser's points go through the program's interface for dynamics, which can warn of a trajectory's energy whenever the search jumps to an unrelated structure. A real change of electronic state at a given structure shows against its single point, and is then listed as a doubt."}, "known_errors": ["This sort of step hasn't been checked against measurements. Where 17 saddles from the same search were set against experiments, mostly for small molecules on silicon and metals, r²SCAN+rVV10's energy from the gas was off by 0.38 eV on average (70% of their mean size), and too low in 16. In a related check of 14 measured bonds of H, O, Cl and I atoms to metals, r²SCAN+rVV10 overbound by a mean 12% (28% in the four with a halogen), where RPBE erred by 5%.", "In a random 44 steps with a whole barrier, a harder search from another seed moved that by a mean 0.04 eV (3%), and lowered no highest saddle by over 0.05 eV, but in two it found only a barrier 0.3 or 0.5 eV (5 or 48%) higher. Of eight with a partial or stray path, it lowered one by 1.05 eV (75% of those barriers' mean). Of 11 with no barrier, it gave a saddle in one. ", "Energies are electronic ones, extrapolated to no smearing, with no zero-point, thermal or entropy terms and no spin–orbit coupling. They hold for this slab and coverage, and the slab's size wasn't varied for this case.", "A surface that earlier steps prepared may not be in its lowest form. "], "doubts": ["Some of these results are doubtful; see the notes after them."], "reacting_bonds": {"mechanism_searched": "The molecule's F is drawn towards Zr, but may end elsewhere. Its H goes to NH.", "site_and_mechanism": "over two bonded atoms", "bonds_to_form": ["N92–H108"], "bonds_to_break": ["F107–H108"], "pairs_that_the_search_drew_together": ["Zr84–F107"], "bonds_free_to_break_or_stay": ["Zr84–N92"]}, "outcome": "One saddle was found on the path.", "values": [{"quantity": "barrier", "definition": "The energy of the saddle less that of the path's start.", "eV": {"r²SCAN+rVV10": 0.94, "rev-vdW-DF2": 0.94, "RPBE": 0.66}, "agreement": "The slab's 2 methods with dispersion span 0.00 eV, or 0% of r²SCAN+rVV10's value.", "zero_point_term_to_add_eV": {"r²SCAN+rVV10": -0.01}}, {"quantity": "saddle's energy from the gas", "definition": "The energy of the saddle less that of the reactants apart. It's negative where the saddle lies below the gas's level.", "eV": {"r²SCAN+rVV10": -0.4, "rev-vdW-DF2": -0.25, "RPBE": -0.12}, "agreement": "The slab's 2 methods with dispersion agree on the sign, and span 0.15 eV, or 38% of r²SCAN+rVV10's value. RPBE, without dispersion, has the same sign as r²SCAN+rVV10.", "zero_point_term_to_add_eV": {"r²SCAN+rVV10": 0.03}}, {"quantity": "reverse barrier", "definition": "The energy of the saddle less that of the path's end.", "eV": {"r²SCAN+rVV10": 1.82, "rev-vdW-DF2": 1.63, "RPBE": 1.76}, "agreement": "The slab's 2 methods with dispersion span 0.19 eV, or 10% of r²SCAN+rVV10's value.", "zero_point_term_to_add_eV": {"r²SCAN+rVV10": -0.12}}, {"quantity": "adsorption energy", "definition": "The energy of the path's start less that of the reactants apart. It's negative where the gas binds, before it reacts. Only places near the reacting sites were searched.", "eV": {"rev-vdW-DF2": -1.19, "RPBE": -0.77}, "zero_point_term_to_add_eV": {"r²SCAN+rVV10": 0.03}}, {"quantity": "reaction energy", "definition": "The energy of the path's end less that of the reactants apart. It's negative where the step releases energy. The product is the minimum in which this path ends, and may not be the lowest.", "eV": {"r²SCAN+rVV10": -2.22, "rev-vdW-DF2": -1.88, "RPBE": -1.88}, "agreement": "The slab's 2 methods with dispersion agree on the sign, and span 0.34 eV, or 15% of r²SCAN+rVV10's value. RPBE, without dispersion, has the same sign as r²SCAN+rVV10.", "zero_point_term_to_add_eV": {"r²SCAN+rVV10": 0.15}}], "rate_constants": {"about": "log₁₀ of rates in s⁻¹ over one saddle at one site, by harmonic transition-state theory. Each takes its method's energies, and r²SCAN+rVV10's quantum vibrations of the atoms that the zero-point terms cover, with those under 50 cm⁻¹ raised to that. The spread is that of the methods with dispersion. It isn't the whole error, since tunnelling, other paths, anharmonic motion and the other atoms' entropy are left out. None is given where a barrier is too low for the theory, or from a molecule that the method binds by under 3kT. They haven't been checked against measurements, and aren't rates of growth or etching.", "tables": [{"of": "From the gas over the saddle. It's for a free site and an ideal gas at 1 Torr, and holds while adsorbed molecules mostly desorb again. None is given where they would mostly fill the site.", "rates": [{"celsius": 600, "log10_per_second": {"r²SCAN+rVV10": null, "rev-vdW-DF2": 4.4, "RPBE": 3.6}}]}, {"of": "From the path's start over the saddle. The molecule can desorb instead, so this doesn't rank gases by how readily they react.", "rates": [{"celsius": 25, "log10_per_second": {"r²SCAN+rVV10": -2.9, "rev-vdW-DF2": -2.8, "RPBE": 2.0}, "spread_in_decades": 0.1}, {"celsius": 250, "log10_per_second": {"r²SCAN+rVV10": 4.2, "rev-vdW-DF2": 4.2, "RPBE": 6.9}, "spread_in_decades": 0.0}, {"celsius": 600, "log10_per_second": {"r²SCAN+rVV10": 8.0, "rev-vdW-DF2": 8.0, "RPBE": 9.6}, "spread_in_decades": 0.0}]}, {"of": "Backwards from the path's end over the saddle.", "rates": [{"celsius": 25, "log10_per_second": {"r²SCAN+rVV10": -16.0, "rev-vdW-DF2": -12.8, "RPBE": -15.0}, "spread_in_decades": 3.2}, {"celsius": 250, "log10_per_second": {"r²SCAN+rVV10": -3.5, "rev-vdW-DF2": -1.7, "RPBE": -2.9}, "spread_in_decades": 1.8}, {"celsius": 600, "log10_per_second": {"r²SCAN+rVV10": 3.2, "rev-vdW-DF2": 4.3, "RPBE": 3.6}, "spread_in_decades": 1.1}]}]}, "states": {"about": "All of these are r²SCAN+rVV10's, unless a key names another method. An atom's number is its place in the cell, and a bonded neighbour is any atom within about 1.3 times the sum of the covalent radii, which at a saddle can be a mere contact. Energies count from the surface before the step, with any arriving gas far away. An imaginary wavenumber is from DFT's curvature along a direction that the optimiser's model gave, so its size is a lower limit. Stiff vibrations are the harmonic ones above 1300 cm⁻¹, of the atoms around the reacting bonds alone. Where a molecule has no bound empty level, its LUMO is a state of its box. A d band's centre is taken from 10 eV below the Fermi level to 5 eV above. The dipole is the whole cell's, and is positive where its positive end is on top.", "in_order": [{"state": "the surface before the step", "is": "a minimum", "lengths_Å": {"Zr84–N92": 2.4}, "stiff_vibrations_per_cm": [3302], "bonded_neighbours_Å": {"Zr84": "N71 2.17, N97 2.20, N93 2.29, N96 2.30, N92 2.40", "N92": "H106 1.03, Zr80 2.36, Zr84 2.40, Zr79 2.40, Zr58 2.42, Zr83 2.45"}, "bader_charges_e": {"Zr84": 1.97, "N92": -1.78}, "work_function_eV": 2.63, "d_band_centres_from_the_fermi_level_eV": {"Zr84": 0.74}, "dipole_e_Å": 0.06}, {"state": "the arriving gas", "is": "a molecule of HF", "lengths_Å": {"F107–H108": 0.92}, "stiff_vibrations_per_cm": [4095], "bonded_neighbours_Å": {"F107": "H108 0.92", "H108": "F107 0.92"}, "bader_charges_e": {"F107": -0.72, "H108": 0.72}, "homo_lumo_gap_eV": {"r²SCAN+rVV10": 9.73}}, {"state": "the path's start", "is": "a minimum", "lengths_Å": {"N92–H108": 2.78, "F107–H108": 1.14, "Zr84–F107": 2.24, "Zr84–N92": 2.43}, "stiff_vibrations_per_cm": [1321, 1351, 3385], "bonded_neighbours_Å": {"Zr84": "N97 2.18, N71 2.23, N93 2.29, N96 2.30, N92 2.43, F107 2.24", "N92": "H106 1.02, Zr58 2.38, Zr79 2.39, Zr80 2.39, Zr83 2.42, Zr84 2.43", "F107": "H108 1.14, Zr84 2.24", "H108": "F107 1.14, F105 1.15"}, "bader_charges_e": {"Zr84": 2.16, "N92": -1.76, "F107": -0.8, "H108": 0.73, "sum over the atoms from the gas": -0.07}, "work_function_eV": 2.64, "dipole_e_Å": 0.05, "other_bonds_since_the_reactants": "F105–H108 formed"}, {"state": "the saddle", "is": "a saddle", "energy_eV": -0.4, "lengths_Å": {"N92–H108": 1.74, "F107–H108": 0.99, "Zr84–F107": 2.34, "Zr84–N92": 2.58}, "angles_deg": {"F107–H108–N92": 150, "Zr84–N92–H108": 63}, "imaginary_wavenumber_per_cm": 192, "stiff_vibrations_per_cm": [2848, 3111], "bonded_neighbours_Å": {"Zr84": "N97 2.27, N71 2.28, N93 2.30, N96 2.31, N92 2.58, F107 2.34", "N92": "H106 1.04, Zr80 2.36, Zr79 2.37, Zr83 2.53, Zr84 2.58", "F107": "H108 0.99, Zr84 2.34", "H108": "F107 0.99"}, "bader_charges_e": {"Zr84": 1.9, "N92": -1.63, "F107": -0.78, "H108": 0.7, "sum over the atoms from the gas": -0.08}, "work_function_eV": 2.81, "dipole_e_Å": -0.08, "other_bonds_since_the_reactants": "Zr58–N92 parted"}, {"state": "the path's end", "is": "a minimum", "energy_eV": -2.22, "lengths_Å": {"N92–H108": 1.02, "F107–H108": 2.31, "Zr84–F107": 1.96, "Zr84–N92": 3.67}, "stiff_vibrations_per_cm": [1546, 3393, 3491], "bonded_neighbours_Å": {"Zr84": "F107 1.96, N97 2.17, N96 2.31, N93 2.32, N71 2.39", "N92": "H108 1.02, H106 1.02, Zr79 2.29, Zr80 2.29", "F107": "Zr84 1.96", "H108": "N92 1.02"}, "bader_charges_e": {"Zr84": 2.05, "N92": -1.4, "F107": -0.75, "H108": 0.41, "sum over the atoms from the gas": -0.34}, "work_function_eV": 3.0, "dipole_e_Å": -0.22, "other_bonds_since_the_reactants": "Zr58–N92 and Zr83–N92 parted"}]}, "structures": {"about": "Positions in Å of the reacting groups and the atoms that hold them, with the vacuum along +z. The minima and saddles are r²SCAN+rVV10's. The slab is periodic in its plane, so two bonded atoms may be printed a cell apart.", "the path's start": "Zr58 0.45 9.42 10.58; N71 2.69 9.87 10.64; Zr79 -1.91 8.97 12.76; Zr80 -0.02 11.78 12.76; Zr83 0.91 7.07 12.88; Zr84 2.80 9.89 12.87; N92 0.42 9.44 12.95; N93 2.24 12.12 12.91; N96 3.16 7.62 12.83; N97 4.94 10.33 12.93; F105 1.18 7.56 15.04; H106 0.45 9.42 13.98; F107 2.45 9.46 15.04; H108 1.87 8.48 15.12", "the saddle": "Zr58 0.46 9.42 10.54; N71 2.71 9.87 10.59; Zr79 -1.77 8.98 12.81; Zr80 0.00 11.64 12.82; Zr83 0.90 7.16 13.07; Zr84 2.70 9.89 12.87; N92 0.32 9.51 13.79; N93 2.25 12.13 12.91; N96 3.15 7.62 12.86; N97 4.93 10.31 12.88; F105 0.97 7.03 15.05; H106 0.02 9.48 14.79; F107 2.55 9.69 15.20; H108 1.63 9.44 14.93", "the path's end": "Zr58 0.46 9.41 10.61; N71 2.70 9.87 10.64; Zr79 -1.83 9.01 12.89; Zr80 -0.04 11.70 12.89; Zr83 0.93 7.05 13.03; Zr84 2.82 9.89 13.02; N92 -0.55 10.09 14.45; N93 2.23 12.13 12.88; N96 3.17 7.61 12.85; N97 4.95 10.32 12.87; F105 0.83 7.36 14.95; H106 -1.17 10.50 15.16; F107 2.49 9.87 14.95; H108 0.19 9.61 14.95"}, "notes_on_the_results": {"doubts": ["One of the potential's lowest adsorbed complexes reacted as DFT relaxed it, by this step or another, so there may be a way with no barrier."]}, "run_times": ["search for the lowest product with the learned potential PET-MAD and D3(BJ) (106 atoms): 121 s on 16 vCPUs (Intel Xeon).", "r²SCAN+rVV10 relaxation, with the learned potential PET-MAD choosing the steps, 5 runs (104 to 108 atoms): 202 to 1,804 s each on 16 vCPUs (AMD EPYC, Intel Xeon, Intel Xeon 6975P-C).", "r²SCAN+rVV10 single point, with a search for lower electronic states, 7 runs (104 to 108 atoms): 887 to 3,877 s each on 16 vCPUs (AMD EPYC, AMD EPYC 9755, Intel Xeon, Intel Xeon Platinum 8259CL).", "r²SCAN+rVV10 relaxation of a molecule in the DFT code, with the learned potential PET-MAD choosing the steps (2 atoms): 11 s on 8 vCPUs (AMD EPYC).", "r²SCAN+rVV10 single point of a molecule in the DFT code, with a search for lower electronic states (2 atoms): 17 s on 8 vCPUs (AMD EPYC).", "relaxations with the learned potential PET-MAD and D3(BJ) (106 atoms): 141 s on 8 vCPUs (Intel Xeon).", "search for the step's paths with the learned potential PET-MAD and D3(BJ) (108 atoms): 1,648 s on 16 vCPUs (Intel Xeon).", "starts for a second search with the learned potential PET-MAD and D3(BJ) (108 atoms): 181 s on 8 vCPUs (Intel Xeon).", "searches for saddles and their ends with a learned potential, and not DFT (108 atoms): 75 s on one shared H100.", "single points on a second search's paths with the learned potential PET-MAD and D3(BJ) (108 atoms): 62 s on 4 vCPUs (AMD EPYC).", "r²SCAN+rVV10 search for saddles and their ends in the DFT code, with the learned potential PET-MAD choosing the steps (108 atoms): 2,604 s on 16 vCPUs (AMD EPYC).", "a run of the DFT code that needed more memory (108 atoms): 619 s on 16 vCPUs (AMD EPYC).", "r²SCAN+rVV10 single point, with a search for lower electronic states (108 atoms): 1,609 s on 32 vCPUs (Intel Xeon).", "rev-vdW-DF2 single point of a molecule in the DFT code, with a search for lower electronic states (2 atoms): 9 s on 8 vCPUs (AMD EPYC).", "RPBE single point of a molecule in the DFT code, with a search for lower electronic states (2 atoms): 6 s on 8 vCPUs (AMD EPYC).", "rev-vdW-DF2 single point, with a search for lower electronic states (106 atoms): 673 s on 16 vCPUs (AMD EPYC).", "RPBE single point, with a search for lower electronic states (106 atoms): 1,129 s on 16 vCPUs (Intel Xeon).", "rev-vdW-DF2 single points on 3 structures in the DFT code, with a search for lower electronic states (108 atoms): 1,275 s on 16 vCPUs (AMD EPYC).", "RPBE single points on 3 structures in the DFT code, with a search for lower electronic states (108 atoms): 2,701 s on 16 vCPUs (Intel Xeon).", "r²SCAN+rVV10 force constants by finite differences in the DFT code, 4 runs (106 to 108 atoms): 7,530 to 13,246 s each on 16 vCPUs (Intel Xeon, Intel Xeon Platinum 8259CL).", "r²SCAN+rVV10 force constants by finite differences in the DFT code (2 atoms): 25 s on 8 vCPUs (AMD EPYC)."]}